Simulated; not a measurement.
{"material": "amorphous Hf₀.₉Er₀.₁O₁.₉₅ on GaN", "family": "amorphous insulators on GaN and silicon carbide", "design": {"channel": "GaN", "host": "Hf", "guest": "Er", "share": 0.1, "nitrogen": 0}, "what": "one cell of amorphous Hf₀.₉Er₀.₁O₁.₉₅", "formula": "Er4Hf31O68", "method": "Quenched from the melt with the learned potential PET-MAD, which also gave the vibrations, and relaxed with its cell in r²SCAN (our DFT code). The gap with vibrations is from one snapshot, so its difference from the gap at rest is noisy. A gap is at Γ. It passes over one filled level for every 20 anions, and up to as many empty ones that are spread over fewer than ten atoms. The optical permittivity is from r²SCAN in VASP.", "check_against_measurements": {"summary": "Barriers for holes were compared with 18 photoemission values from three groups, mostly of simple oxides on GaN. A change of insulator within one group's values was 0.63 eV off, against 1.03 eV for predicting no change, but among the metal oxides alone it was hardly better than predicting no change. Barriers for electrons failed the same check (1.6 eV off, no better than no change), and oxynitrides, the interface's own dipole and the other properties are unchecked.", "properties": {"barrier for holes": {"bar": "missed, with an error in a change of 0.63 eV, where 0.5 was allowed and predicting no change gives 1.03", "least_change_taken_as_resolved": "0.65 eV"}}, "failed": {"barrier for electrons": "an error in a change of 1.63 eV, against a bar of 0.50 and 1.60 for predicting no change"}}, "known_limit": "Against 12 measured cases on GaN and SiC, ten of this method's conduction edges were within about 0.8 eV, as often high as low. MgO's was about 3 eV too low, and that of an oxide of Al and Ti 1.5 eV too high. So a change in the barrier for electrons between insulators was no better than predicting none. Where our DFT code holds a lanthanide's 4f shell in the core, it uses pslibrary's PAW files with an added f projector. That projector was set by agreement with VASP, so a repeat in VASP isn't wholly independent.", "caveats": ["The learned potential treated Er as Y. DFT has Er with its 4f shell in the core, so the edges leave out any 4f levels.", "By our own rule, a cell is partly crystallised if its cations' strongest Bragg peak is over half a perfect crystal's. Glassy ones have 0.15 to 0.4 of it, and some lie between.", "The hybrid's gaps of these glasses can miss those of real films by about 2 eV either way. Silica's is 9.9 eV against a measured 8.9 (Afanas'ev and Stesmans, 2000), and MgO's barriers on GaN are 2.3 eV for holes and 0.1 for electrons, against a measured 1.2 and 2.8 (Supardan and colleagues, 2019)."], "quench_ps": 13.8, "partly_crystallised": false, "density_g_cm3": 8.727, "optical_permittivity_zz": 3.991, "gap_ev": {"r2scan": 4.475, "hse06": 5.525, "dielectric_dependent_pbe0": 6.285, "dielectric_dependent_pbe0_with_vibrations": 5.984}, "cations": {"Er": {"anions_around": 6.75, "median_bond_angstrom": 2.3}, "Hf": {"anions_around": 6.0, "median_bond_angstrom": 2.083}}, "largest_force_left_ev_angstrom": 0.032, "structure_from_learned_potential": {"lattice_angstrom": [[11.179, 0.0, 0.0], [0.0, 11.179, 0.0], [0.0, 0.0, 11.179]], "sites_fractional": [["Er", 0.8985, 0.0912, 0.1339], ["Hf", 0.3176, 0.3732, 0.3994], ["O", 0.1384, 0.7354, 0.2439], ["O", 0.6633, 0.7812, 0.3442], ["O", 0.3939, 0.4272, 0.256], ["O", 0.0445, 0.938, 0.1165], ["O", 0.9382, 0.1983, 0.5424], ["Hf", 0.295, 0.7373, 0.142], ["O", 0.3785, 0.1875, 0.4073], ["O", 0.9235, 0.6707, 0.2696], ["Er", 0.5257, 0.6549, 0.8618], ["O", 0.7878, 0.4599, 0.2151], ["Hf", 0.3322, 0.6242, 0.5829], ["O", 0.3781, 0.2046, 0.7581], ["Hf", 0.652, 0.511, 0.5689], ["Hf", 0.7792, 0.906, 0.7439], ["Hf", 0.7156, 0.5061, 0.0555], ["O", 0.7416, 0.9358, 0.567], ["O", 0.9898, 0.5041, 0.5017], ["O", 0.0314, 0.4301, 0.0748], ["Hf", 0.5391, 0.1075, 0.7661], ["O", 0.941, 0.0103, 0.3381], ["Hf", 0.3031, 0.8775, 0.7019], ["O", 0.5048, 0.6165, 0.5356], ["O", 0.1317, 0.8408, 0.7714], ["Hf", 0.0233, 0.808, 0.6251], ["O", 0.8926, 0.7391, 0.719], ["O", 0.5107, 0.0943, 0.5871], ["O", 0.8278, 0.8877, 0.1708], ["O", 0.5009, 0.9283, 0.3985], ["O", 0.8092, 0.4964, 0.689], ["Er", 0.0658, 0.1397, 0.6949], ["O", 0.0742, 0.0756, 0.8852], ["Hf", 0.7666, 0.7902, 0.0379], ["O", 0.375, 0.2609, 0.0608], ["Hf", 0.5356, 0.8486, 0.2377], ["Hf", 0.4163, 0.3864, 0.7458], ["O", 0.7154, 0.6453, 0.9096], ["O", 0.6421, 0.4855, 0.3818], ["O", 0.0809, 0.5044, 0.2722], ["O", 0.0504, 0.5354, 0.8483], ["Hf", 0.0724, 0.9054, 0.9405], ["Hf", 0.9804, 0.8503, 0.2665], ["O", 0.949, 0.2983, 0.7528], ["O", 0.3367, 0.7014, 0.7624], ["O", 0.5507, 0.0382, 0.213], ["Hf", 0.3933, 0.4448, 0.0833], ["O", 0.72, 0.0707, 0.7995], ["O", 0.4966, 0.0881, 0.955], ["O", 0.4298, 0.702, 0.2423], ["O", 0.8976, 0.6434, 0.0239], ["O", 0.2559, 0.9803, 0.9593], ["Hf", 0.8711, 0.5907, 0.8277], ["O", 0.7544, 0.3563, 0.5148], ["Hf", 0.7455, 0.2431, 0.9126], ["Hf", 0.3277, 0.1695, 0.5827], ["O", 0.8905, 0.2512, 0.2653], ["O", 0.7416, 0.6499, 0.5122], ["O", 0.2536, 0.5423, 0.4393], ["Hf", 0.2313, 0.6008, 0.8726], ["O", 0.2286, 0.0235, 0.627], ["O", 0.6974, 0.6656, 0.1527], ["Hf", 0.0855, 0.62, 0.4124], ["O", 0.3743, 0.7396, 0.9732], ["O", 0.1317, 0.7283, 0.9952], ["O", 0.1087, 0.1931, 0.1215], ["O", 0.2456, 0.558, 0.0763], ["O", 0.8224, 0.4283, 0.9197], ["Hf", 0.4289, 0.9226, 0.979], ["Hf", 0.5539, 0.1805, 0.1042], ["Hf", 0.0128, 0.3538, 0.9129], ["O", 0.911, 0.2227, 0.9834], ["O", 0.5973, 0.2744, 0.7995], ["O", 0.9999, 0.7949, 0.4458], ["O", 0.3798, 0.8069, 0.5649], ["O", 0.1763, 0.293, 0.8865], ["O", 0.2741, 0.4997, 0.7051], ["O", 0.4401, 0.9411, 0.7918], ["O", 0.5507, 0.5064, 0.732], ["O", 0.643, 0.3321, 0.038], ["O", 0.5795, 0.2567, 0.2722], ["Hf", 0.9131, 0.3747, 0.5928], ["Hf", 0.2224, 0.1609, 0.9917], ["Er", 0.588, 0.8025, 0.5319], ["Hf", 0.0494, 0.3284, 0.2312], ["O", 0.8792, 0.8819, 0.9128], ["O", 0.4139, 0.3601, 0.5647], ["O", 0.3669, 0.4822, 0.8994], ["O", 0.1826, 0.2602, 0.5987], ["O", 0.1688, 0.2981, 0.3505], ["O", 0.7187, 0.1226, 0.049], ["Hf", 0.854, 0.0544, 0.4846], ["Hf", 0.7487, 0.6252, 0.3253], ["O", 0.7149, 0.1409, 0.4142], ["O", 0.6379, 0.8041, 0.743], ["Hf", 0.0462, 0.6043, 0.1203], ["O", 0.1594, 0.7009, 0.5741], ["Hf", 0.7295, 0.3275, 0.3334], ["Hf", 0.5372, 0.1018, 0.3918], ["O", 0.9523, 0.9753, 0.642], ["O", 0.5385, 0.5373, 0.0366], ["O", 0.5925, 0.8501, 0.0394], ["O", 0.3684, 0.902, 0.1495]]}, "structure_after_r2scan": {"lattice_angstrom": [[10.952, -0.293, 0.263], [-0.293, 11.275, 0.208], [0.263, 0.208, 11.252]], "sites_fractional": [["Er", 0.9055, 0.0957, 0.1383], ["Hf", 0.3175, 0.3783, 0.4034], ["O", 0.1322, 0.7344, 0.246], ["O", 0.661, 0.7771, 0.3393], ["O", 0.3756, 0.4226, 0.2438], ["O", 0.0462, 0.9449, 0.1118], ["O", 0.9319, 0.2038, 0.555], ["Hf", 0.2951, 0.7345, 0.1475], ["O", 0.3813, 0.1913, 0.4163], ["O", 0.9126, 0.6711, 0.2752], ["Er", 0.5203, 0.6356, 0.8488], ["O", 0.7838, 0.4618, 0.2145], ["Hf", 0.3194, 0.6323, 0.5768], ["O", 0.4079, 0.213, 0.7625], ["Hf", 0.6156, 0.4916, 0.5671], ["Hf", 0.7748, 0.8797, 0.73], ["Hf", 0.7133, 0.51, 0.0574], ["O", 0.744, 0.9279, 0.5591], ["O", 0.9795, 0.4975, 0.5176], ["O", 0.0436, 0.4294, 0.0788], ["Hf", 0.5648, 0.1127, 0.7637], ["O", 0.9407, 0.0127, 0.3336], ["Hf", 0.3196, 0.8827, 0.6999], ["O", 0.492, 0.6141, 0.5262], ["O", 0.1443, 0.8273, 0.7743], ["Hf", 0.037, 0.8227, 0.6165], ["O", 0.9026, 0.7362, 0.7055], ["O", 0.5186, 0.0966, 0.587], ["O", 0.8271, 0.8867, 0.1676], ["O", 0.5114, 0.9269, 0.4003], ["O", 0.7927, 0.4947, 0.7041], ["Er", 0.0622, 0.1474, 0.6961], ["O", 0.0844, 0.0773, 0.877], ["Hf", 0.7665, 0.7894, 0.0388], ["O", 0.3778, 0.2587, 0.0531], ["Hf", 0.5359, 0.8543, 0.2387], ["Hf", 0.3464, 0.3872, 0.7445], ["O", 0.7137, 0.6457, 0.908], ["O", 0.62, 0.4706, 0.3796], ["O", 0.0616, 0.4999, 0.2819], ["O", 0.0513, 0.5521, 0.8541], ["Hf", 0.0753, 0.9054, 0.9394], ["Hf", 0.9765, 0.8515, 0.2668], ["O", 0.9557, 0.3035, 0.7645], ["O", 0.349, 0.7053, 0.7539], ["O", 0.543, 0.0423, 0.213], ["Hf", 0.376, 0.4419, 0.0714], ["O", 0.7088, 0.0144, 0.8024], ["O", 0.5124, 0.0937, 0.9508], ["O", 0.4231, 0.7076, 0.254], ["O", 0.8886, 0.6367, 0.0327], ["O", 0.2652, 0.9847, 0.9574], ["Hf", 0.8696, 0.5933, 0.8243], ["O", 0.736, 0.3536, 0.5179], ["Hf", 0.773, 0.2593, 0.9217], ["Hf", 0.3487, 0.1705, 0.5936], ["O", 0.8941, 0.2528, 0.2654], ["O", 0.7258, 0.6308, 0.5069], ["O", 0.244, 0.5402, 0.4385], ["Hf", 0.2257, 0.6339, 0.8793], ["O", 0.2325, 0.026, 0.6306], ["O", 0.6826, 0.6602, 0.1519], ["Hf", 0.074, 0.6171, 0.4165], ["O", 0.3748, 0.7435, 0.9674], ["O", 0.1264, 0.7364, 0.0051], ["O", 0.1199, 0.1928, 0.1271], ["O", 0.2395, 0.5672, 0.084], ["O", 0.8396, 0.435, 0.9315], ["Hf", 0.4411, 0.9236, 0.9741], ["Hf", 0.5556, 0.1837, 0.1001], ["Hf", 0.0342, 0.3713, 0.9122], ["O", 0.9375, 0.2292, 0.9882], ["O", 0.6872, 0.2472, 0.7715], ["O", 0.9957, 0.7983, 0.4448], ["O", 0.3837, 0.8133, 0.5592], ["O", 0.1994, 0.3048, 0.8847], ["O", 0.239, 0.5163, 0.6995], ["O", 0.4552, 0.944, 0.7895], ["O", 0.5174, 0.4854, 0.7336], ["O", 0.644, 0.3365, 0.0263], ["O", 0.5837, 0.2548, 0.267], ["Hf", 0.885, 0.3726, 0.6111], ["Hf", 0.2268, 0.1578, 0.9881], ["Er", 0.5904, 0.7913, 0.5235], ["Hf", 0.0607, 0.3255, 0.2368], ["O", 0.89, 0.8658, 0.9056], ["O", 0.4185, 0.3717, 0.5616], ["O", 0.3422, 0.4989, 0.8953], ["O", 0.2121, 0.2715, 0.6421], ["O", 0.1625, 0.2975, 0.3706], ["O", 0.7301, 0.1335, 0.0569], ["Hf", 0.8568, 0.0597, 0.4827], ["Hf", 0.7306, 0.6182, 0.3246], ["O", 0.7169, 0.1407, 0.4128], ["O", 0.6301, 0.7701, 0.7237], ["Hf", 0.0351, 0.6006, 0.1292], ["O", 0.1574, 0.7091, 0.5572], ["Hf", 0.7285, 0.3271, 0.3364], ["Hf", 0.537, 0.1008, 0.3881], ["O", 0.9582, 0.9799, 0.6348], ["O", 0.5293, 0.5305, 0.0289], ["O", 0.599, 0.8589, 0.0456], ["O", 0.3711, 0.9, 0.1439]]}, "run_times": ["r²SCAN and HSE06 on the channel's crystal in our DFT code (4 atoms): 11 s on 16 vCPUs (Intel Xeon).", "melt, quench and vibrations of the glass with PET-MAD, 6 runs (103 atoms): 1,896 to 2,025 s each on 4 vCPUs (AMD EPYC).", "r²SCAN relaxation of the glass in our DFT code, 6 runs (103 atoms): 362 to 1,810 s each on 16 vCPUs (Intel Xeon).", "levels of the glass in our DFT code, once with HSE06 and twice with dielectric-dependent PBE0, 6 runs (103 atoms): 726 to 2,652 s each on 16 vCPUs (Intel Xeon).", "melt and quench of the insulator on the channel with PET-MAD, 10 runs (283 atoms): 1,047 to 1,320 s each on 16 vCPUs (AMD EPYC, Intel Xeon).", "r²SCAN relaxation of the stack in our DFT code, 10 runs (373 atoms): 425 to 1,900 s each on 16 vCPUs (AMD EPYC, Intel Xeon)."]}